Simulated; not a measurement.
{"formula": "TbNiNpO6", "space_group": "P-31c", "property": "relaxed structure and formation energy", "method": {"name": "r²SCAN+U (U = 2.4 eV on Ni)", "program": "Our DFT code, and our DFT code for spin–orbit coupling", "known_error": "On oxides and halides with a U in our tests, it missed measured formation enthalpies by 0.03 eV per atom and volumes by 1% on average."}, "notes": ["A learned potential took the relaxation's first steps, and DFT finished it. No distortion of lower symmetry was looked for, except any that an order of spins or orbitals brings, so the crystal may be unstable against one.", "The values with spin–orbit coupling rest on a further run, with no atom moved and the spins started along c. All the others leave it out. With Pa to Cm we haven't tested the coupling's effect on the formation energy against measurement, and it can differ much between functionals and between programs.", "The hull is built from a list of measured and predicted phases of these elements, in the same method. Most of those were relaxed by a learned potential and then loosely by DFT, which in a few left the potential's cell as it was.", "The energies of the metals with a U, and of O₂, F₂ and Cl₂, each have a shift that is fitted to measured formation enthalpies.", "Our list of phases has no other structure of this formula, so none was compared.", "Tb is calculated as trivalent, with its 4f electrons held in the core, so their moment and levels are left out. Its PAW file is pslibrary's, regenerated with an added f projector that was set by agreement with VASP.", "Neptunium has no stable isotope, so this crystal is radioactive.", "In our tests on oxides of divalent Mn or Ni, the gap in r²SCAN with a U was mostly too narrow, by up to 1.8 eV.", "With spin–orbit coupling a gap in r²SCAN+U is usually too narrow, so it needn't be nearer the real one than the gap without.", "r²SCAN+U can choose the wrong magnetic order, or give one to a crystal that really has none."], "caution": "Some of these results are doubtful; see the notes after them.", "structure": {"cell": {"a": 5.248, "c": 9.966}, "sites": [["Tb", "2b", 0, 0, 0], ["Ni", "2c", "1/3", "2/3", 0.25], ["Np", "2d", "2/3", "1/3", 0.25], ["O", "12i", 0.0073, 0.3543, 0.6378]], "relaxed_in": "r²SCAN+U (U = 2.4 eV on Ni)", "before_relaxation": {"source": "a calculated one from the Alexandria database", "space_group": "P-31c", "cell": {"a": 5.302, "c": 10.01}, "sites": [["Tb", "2b", 0, 0, 0], ["Ni", "2c", "1/3", "2/3", 0.25], ["Np", "2d", "2/3", "1/3", 0.25], ["O", "12i", 0.009, 0.3546, 0.6376]]}}, "values": {"formation_energy_eV_per_atom": -2.761, "energy_above_hull_meV_per_atom": 33, "band_gap_eV": 0.9, "gap_is_direct": false, "least_direct_gap_eV": 0.92, "density_g_per_cm3": 7.69, "volume_Å3_per_atom": 13.2, "magnetic_order_without_4f_moments": "antiferromagnetic", "kind_of_order_is_decided_in_this_method": false, "net_moment_without_4f_moments_μB_per_formula_unit": 0.0, "formation_energy_with_spin_orbit_eV_per_atom": -2.808, "band_gap_with_spin_orbit_eV": 0.69, "dimensions_of_bonding": 3, "is_polar": false, "nearest_neighbours_Å": {"Np–O": 2.01, "Ni–O": 2.06, "Tb–O": 2.3}, "neighbours": {"Tb": "6 O at 2.30 Å [TbO₆ octahedron]", "Ni": "6 O at 2.06 Å [NiO₆ octahedron, angles 83 to 93°]", "Np": "6 O at 2.01 Å [NpO₆ octahedron, angles 85 to 92°]", "O": "1 Np at 2.01 Å, 1 Ni at 2.06 Å and 1 Tb at 2.30 Å"}, "shortest_distances_of_other_pairs_Å": {"Ni–Np": 3.03, "Tb–Ni": 3.92, "Tb–Np": 3.92}, "lowest_mixture_of_other_formulas": [{"formula": "NiNpO4", "space_group": "P2_1/c", "share_of_atoms": 0.556, "formation_energy_eV_per_atom": -2.489, "structure_is_from": "Alexandria"}, {"formula": "Tb6NpO12", "space_group": "R-3", "share_of_atoms": 0.352, "formation_energy_eV_per_atom": -3.88, "structure_is_from": "Alexandria"}, {"formula": "O2", "share_of_atoms": 0.053}, {"formula": "Ni7O8", "space_group": "Fm-3m", "share_of_atoms": 0.04, "formation_energy_eV_per_atom": -1.166, "structure_is_from": "our own calculations"}], "energy_above_that_mixture_meV_per_atom": 33}, "notes_on_the_results": {"notes": ["Through its 6 O, Tb shares corners with 6 Ni and 6 Np. Through its 6 O, Ni shares edges with 3 Np, and corners with 6 Tb. Through its 6 O, Np shares edges with 3 Ni, and corners with 6 Tb.", "The formation energy is relative to hcp Tb (with weak ferromagnetic 5d moments in r²SCAN+U; another order or stacking of that metal may lie slightly lower), Ni's fitted energy, α-Np and O₂'s fitted energy.", "The relaxed crystal is itself among the listed phases, one from Alexandria.", "Formation energies here have false steps from one lanthanide to the next. In our tests against measurement, and relative to La₂O₃, the sesquioxides in plain r²SCAN are bound too weakly by 0.4 eV for each Pr, 0.25 for Nd and 0.1 for Sm, and too strongly for Tb to Tm. The steps are smaller in alloys. The energy above the hull mostly cancels these steps. These calculations overstate the lanthanides' contraction. In our r²SCAN tests against measured cells, insulators' volumes were typically 2% too large with Pr or Nd and 1 to 2% too small with Dy to Tm, against 0.5% too large with Y, La or Lu. Tb's filled 4f level can really lie above the anions' bands, and narrow the gap greatly. Tb₂O₃'s measured optical gap is 3.8 eV (quoted by Gillen et al., arXiv:1208.0503), while in our test HSE06 gave 5.1 with Tb's 4f shell frozen.", "The magnetic order is undecided, since the lowest states are too close to rank with confidence.", "The gap depends on the order: in r²SCAN+U and on the same k-points, another state, with a net moment of 2.0 μB per formula unit, has a gap that is 0.07 eV narrower.", "Occupations of the d shells' natural orbitals, out of 1 for each spin, with U = 2.4 eV on Ni: Ni, majority 0.99 × 5 and minority 0.99 × 3, 0.16 × 2.", "The band gap is indirect, from M to A. The least direct gap lies at M.", "The earlier builds can't add it with PAW files that hold 4f electrons in the core. That build's U acts on slightly different orbitals, and its runs started from the ground state's moments, but not from its filling of the orbitals. The two runs' gaps are 0.74 eV with the coupling and 0.95 eV without it, and the gap that is given adds that change to the ground state's own."]}, "run_times": {"relaxation_and_ground_state": ["The learned potential PET-OMat, first guess at the structure, which DFT may not use (18 atoms): 6 s on 4 vCPUs (Intel Xeon).", "Our DFT code, r²SCAN+U single point, 7 runs (18 atoms): from 13 s (75 k-points, light settings) to 31 s (96 k-points, spin-polarised, light settings) on 4 vCPUs (Intel Xeon), summing to 2.6 min.", "Our DFT code, r²SCAN+U single point, 8 runs (spin-polarised): from 23 s (36 atoms, 50 k-points, light settings) to 44 s (36 atoms, 54 k-points, light settings) on 16 vCPUs (Intel Xeon), summing to 4.2 min.", "Our DFT code, r²SCAN+U relaxation (18 atoms, 75 k-points, spin-polarised, 5 steps): 73 s on 16 vCPUs (Intel Xeon).", "Our DFT code, r²SCAN+U single point with band energies, 2 runs (18 atoms, 196 k-points, spin-polarised): 32 s (bands at 9 k-points) and 44 s (bands at 73 k-points) on 16 vCPUs.", "Our DFT code, r²SCAN+U single point with band energies (18 atoms, 75 k-points, bands at 9 k-points, spin-polarised): 2.9 min on 4 vCPUs (Intel Xeon).", "Our DFT code, r²SCAN+U+SOC single point with band energies (18 atoms, 75 k-points, bands at 9 k-points, with a search for the band edges over many further k-points): 2.7 min on 4 vCPUs (Intel Xeon).", "Together these used 2.3 vCPU-hours."]}}